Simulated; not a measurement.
{"formula": "ThPuS4", "space_group": "P4/mmm", "property": "orbital make-up of the electronic states", "method": {"name": "r²SCAN, with Löwdin's projections of the states", "program": "our DFT code", "known_error": "In our tests on 61 crystals, our DFT code and VASP agreed within 0.05 eV on a centre and 1 point on a share nine times in ten, but another choice of orbitals often changes a share by 10 to 60% of itself, and typically moves a centre by 0.1 eV, or by 0.3 for an early metal's d and 0.7 for a metal's p."}, "notes": ["Our DFT code projects the states on free atoms' orbitals, made orthogonal by Löwdin's method, and our own script averages over energy, so counts and shares are approximate.", "A shell's centre is the mean energy of the middle 80% of its filled states, over all its element's atoms, and its marks are the means around their 10% and 90% points. Its count includes its share of the bonds, so a formally empty shell has one too.", "In reality the 5f states of Pu are much changed by spin–orbit coupling and by correlation, which are left out, so their figures are only a rough guide.", "The shares of the highest filled and the lowest empty state are means over any states that are degenerate with them. Those within 0.3 eV can differ, since a flatter band nearby can outweigh that state.", "In reality the 5f states of Th and Pu are much changed by spin–orbit coupling and by correlation, which are left out, so their figures are only a rough guide.", "The rest of the states lies in shells that aren't named, such as most elements' outer s, or in no orbital, as between the atoms. Most metals' empty p shells aren't projected on, so their neighbours' counts and shares take in part of that weight.", "The d shells of Th and Pu are wide enough to take in part of the neighbours' states, so their weight in the filled states can be too high.", "The f shell of Th is empty in the free atom, so its count is mixed in from other states, and its weight in the filled states depends much on the projection.", "These states are calculated without spin–orbit coupling, which would split Th 5f and Th 6d.", "The remaining notes are on the crystal's structure and ground state.", "A partly filled 5f shell has several states in r²SCAN, and a calculation can end in one that is up to 0.1 eV per atom above the lowest, with another gap and another ranking of the magnetic orders.", "r²SCAN puts the filled 5f levels of plutonium too high and the empty ones too low, so the real gap may be much wider than r²SCAN's.", "r²SCAN can choose the wrong magnetic order, or give one to a crystal that really has none."], "caution": "The crystal's structure or ground state is in some doubt; see the notes after the results.", "structure": {"cell": {"a": 4.675, "c": 6.543}, "sites": [["Th", "1a", 0, 0, 0], ["Pu", "1d", 0.5, 0.5, 0.5], ["S", "4i", 0, 0.5, 0.2568]], "relaxed_in": "r²SCAN", "starting_structure": "a calculated one from the Alexandria database"}, "values": {"filled_shells": {"Th 6d": {"electrons_per_atom": 2.1, "centre_eV": null, "lower_mark_eV": null, "upper_mark_eV": -1.0}, "Th 5f": {"electrons_per_atom": 0.7, "centre_eV": -1.5, "lower_mark_eV": -4.9, "upper_mark_eV": -0.4}, "Pu 6d": {"electrons_per_atom": 2.2, "centre_eV": null, "lower_mark_eV": null, "upper_mark_eV": -1.1}, "Pu 5f": {"electrons_per_atom": 5.1, "centre_eV": -1.3, "lower_mark_eV": -2.4, "upper_mark_eV": -0.6}, "S 3p": {"electrons_per_atom": 4.5, "centre_eV": -2.16, "lower_mark_eV": -3.7, "upper_mark_eV": -0.6}}, "shares_within_0.3_eV_of_the_valence_band_top_percent": {"S 3p": 71, "Pu 5f": 18, "Th 5f": 5, "Th 6d": 2, "Pu 6d": 2, "the rest": 3}, "shares_within_0.3_eV_of_the_conduction_band_bottom_percent": {"Pu 5f": 82, "S 3p": 12, "Th 5f": 2, "Th 6d": 2, "Pu 6d": 1, "the rest": 1}, "shares_of_the_highest_filled_state_percent": {"S 3p": 69, "Pu 5f": 26, "Th 6d": 3, "the rest": 2}, "shares_of_the_lowest_empty_state_percent": {"Pu 5f": 92, "S 3p": 5, "Th 5f": 2, "the rest": 1}}, "ground_state": {"method": "r²SCAN", "program": "our DFT code", "energy_above_hull_meV_per_atom": 28, "magnetic_order": "antiferromagnetic"}, "notes_on_the_results": {"notes": ["Part of Th 6d lies far down, among the s bands, which pull its lower mark down to −11.8 eV, and can pull its centre too, which comes out at −4.04 eV, so neither is given as a value.", "Part of Pu 6d lies far down, among the s bands, which pull its lower mark down to −11.9 eV, and can pull its centre too, which comes out at −4.79 eV, so neither is given as a value.", "Energies are from the valence-band top, and states are counted down to −12 eV, or −17 for Th 6d, Pu 6d and S 3p. A shell may have gaps between its marks, so its centre is a mean and needn't be a level. Weight in a distant band can pull a mark far out, and the centre too.", "The remaining notes are on the crystal's structure and ground state.", "The ground state's moments on plutonium are the spins alone, without the orbital moments that spin–orbit coupling brings. The real moments on plutonium, and their order, may be quite different, or they may vanish.", "A distortion to a lower symmetry strains the crystal by up to 0.8%, which is averaged out in the structure that is given."]}, "run_times": {"this_property": ["Our DFT code, r²SCAN single point with density of states, 2 runs (12 atoms, 768-point k-mesh for the density of states, spin-polarised): 86 s (96 k-points) and 8.3 min (324 k-points) on 16 vCPUs (Intel Xeon)."]}}